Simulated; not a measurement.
{"property": "formation energy and charge levels of a defect in a 2D semiconductor or insulator", "host": "monolayer MoS₂ (2H)", "formula": "MoS2", "defect": "Fe on a site of Mo beside an adatom of H", "symbol": "Fe_Mo–H_ad", "series": ["Atoms on a site of Mo, beside an adatom of H, in monolayer MoS₂, with what is put in changing", "Monolayers with Fe on the site of a cation beside H as an adatom, with the host changing"], "method": "Plane-wave PAW DFT in our DFT code, on a free-standing monolayer that repeats only in its plane, with no symmetry and no vibrations. r²SCAN+rVV10 made 137 rough relaxations in a cell of 48 sites at one k-point, from different sites, remade bonds, random moves and net spins, and from the lowest neutral shapes among 120 relaxations in the learned potential PET-MAD and in another. r²SCAN+rVV10 relaxed the lowest few at each charge in the main cell of 108 sites at Γ, and HSE06, which has no dispersion here, relaxed the lowest few of those, and each charge's shape at the next. r²SCAN+rVV10 also tried HSE06's lowest. rev-vdW-DF2 relaxed only r²SCAN+rVV10's lowest, or failing that HSE06's. Each of these three functionals has its own lattice, which is held. Forces were brought under 0.025 eV/Å. The charges from −2 to +2 were tried. The screened hybrid is a single point on HSE06's structure. It is r²SCAN with a share of exact exchange that follows the sheet's calculated screening, from 6% at short range to 100% at long range. Spin–orbit coupling is only in the values that name it, which are single points with any moment along the normal. Each listed charge's lowest state in the main cell was tested by our DFT code's search for lower electronic states. A charged cell is corrected to a lone defect by our own form of the dielectric-slab correction (after Komsa and others, Phys. Rev. X 4, 031044), with r²SCAN+rVV10's static polarisabilities and the far atoms' potentials.", "lab_check_and_known_error": "This kind missed its lab check for levels, sites and ionisation energies, and passed it for the type of doping. The levels were measured by tunnelling in Mo and W dichalcogenides on substrates, while these sheets are free, and are themselves uncertain by 0.1 to 0.35 eV. With spin–orbit shifts added, HSE06's one-electron levels missed 21 measured depths by 0.30 eV on average (14% of the gap, against a mark of 10%), mostly by being shallower, and ordered 87% of clearly different pairs rightly. Its charge transition levels missed 12 by 0.29 eV (15%), the screened hybrid's by 0.27 (14%), and both ordered only 55% rightly. HSE06 had the measured type of doping in 24 of 26 cases, and the site, shape or spin in 10 of 14, some of them measured on thicker crystals, and two hosts' ionisation energies missed by 3% on average. Before doubtful measurements were set aside those were 25 of 29, 10 of 15 and, for three hosts, 6%. No formation energy was checked against a measurement. In r²SCAN+rVV10, and mostly in Mo and W dichalcogenides, a cell about twice as large moved formation energies and levels by 0.02 eV on average (under 1% of the mean energy or gap), though a shallow carrier's can move by 0.2. In that functional VASP repeated 49 formation energies to 0.02 eV on average (0.7% of their mean size), and 99 levels to under 0.01 eV (0.3% of the gap). In 59 cases from across this kind, a search with three times the starts found an HSE06 state that was over 0.1 eV lower (4% of a typical gap) at 10 of 195 charges, by up to 0.85 eV, though at none in a Mo or W dichalcogenide.", "definitions": "A defect counts as named while its guests stay near their sites and no other atom leaves its own by most of a bond. Other defects of the same atoms, such as swaps, weren't searched in full. Charge transition levels are thermodynamic, between the lowest shapes and spins found at each charge, and include the weakly screened energy of charging a sheet in vacuum. Of the band gaps, only the screened hybrid's and G₀W₀'s have that energy too, so a level just beyond another method's edge (a negative depth) can be inside a free sheet's gap. The screened hybrid's depths can be a few tenths of an eV too large, as its gap is mostly wider than G₀W₀'s and lacks spin–orbit coupling. A substrate or a dielectric would narrow the gap, and make donors and acceptors shallower. A carrier spreads over the cell if its mean weight on the outer half of the atoms is over 60% of that on all. A charge that is only such a carrier isn't counted, and a method that doesn't hold a charge has no value for its levels. A defect that is positive at mid-gap acts as a donor, and one that is negative as an acceptor, while a neutral one may still be a deep trap. There two charges are given where a level lies within 0.1 eV, and a neutral defect's spread carrier counts as given up. The screening length is 2π times the in-plane polarisability. One-electron levels are Kohn–Sham eigenvalues above that method's valence band, aligned by the far atoms with no charge correction. They're among the ten bands on either side of the last filled one, less those that spread over the cell. Without spin or spin–orbit coupling each holds two electrons. HSE06's solid reservoirs have r²SCAN+rVV10's cells, which are scaled to its own minimum unless they hold layers, chains or molecules. In a limit that is rich in one of the host's elements, the monolayer sets the other's, and no further compound is considered. A method in which the monolayer is unstable against its elements has no such limits. Heights count from the bent sheet, and nearest atoms are in Å from the defect's middle, with z along the normal. Moments are Hirshfeld's. A small v is a vacancy.", "notes": ["The functionals differ over magnetic metals, and HSE06 suits them least, so formation energies from metallic Fe are less sure, though the levels don't rest on that. In HSE06, r²SCAN+rVV10 and rev-vdW-DF2 that metal has 2.9, 2.6 and 2.1 μB, and a cohesion of 3.3, 4.9 and 5.0 eV an atom.", "Fe_Mo–H_ad(+2) has opposed moments in HSE06, which favours them, so it may be a broken-symmetry stand-in for the true spin state. Its largest moment is 2.7 μB there, and 2.0 in r²SCAN+rVV10.", "Fe_Mo–H_ad(+2) ended with other moments in rev-vdW-DF2 than it started with.", "Fe_Mo–H_ad(+1) is counted, in r²SCAN+rVV10 and the runs that start from it, with a net spin of 0 μB.", "Fe_Mo–H_ad(+1) ended with other moments in rev-vdW-DF2 than it started with.", "Fe_Mo–H_ad(0) has opposed moments in HSE06, which favours them, so it may be a broken-symmetry stand-in for the true spin state. Its largest moment is 2.2 μB there, and 1.4 in r²SCAN+rVV10.", "Fe_Mo–H_ad(-2) is counted, in r²SCAN+rVV10 and the runs that start from it, with another shape. There: One Fe lies 0.10 Å along the normal and 0.19 Å sideways from a site of Mo, with 6 S at 2.37 (×3), 2.39 (×2) and 2.71 Å and 6 Mo at 3.06 (×2), 3.22 (×2) and 3.42 (×2) Å. One H lies 1.12 Å beyond the sheet's outer plane of atoms, leaning from its nearest atom, with 1 S at 1.36 Å. The Fe and the H are 4.05 Å apart."], "host_values": {"lattice_constants_Å": {"HSE06": [3.15], "r²SCAN+rVV10": [3.172], "rev-vdW-DF2": [3.17]}, "bonds_in_HSE06_Å": {"Mo–S": [2.39]}, "band_gap_eV": {"HSE06": 2.22, "screened hybrid": 2.75, "r²SCAN+rVV10": 1.77, "rev-vdW-DF2": 1.73, "G₀W₀ from r²SCAN, on HSE06's structure": 2.49}, "valence_band_from_the_vacuum_eV": {"HSE06": -6.38, "screened hybrid": -6.66, "r²SCAN+rVV10": -6.16, "rev-vdW-DF2": -6.16}, "static_screening_length_in_r²SCAN+rVV10_Å": 42.2, "formation_energy_eV_per_formula_unit": {"HSE06": -2.92, "r²SCAN+rVV10": -2.78, "rev-vdW-DF2": -2.68}}, "formation_energy_when_neutral_eV": {"from bcc Fe, H₂ gas and bcc Mo": {"HSE06": 3.85, "r²SCAN+rVV10": 3.49, "rev-vdW-DF2": 3.08}, "on the two limits": "They are lower bounds, since a guest's own compounds with the host's elements may form first, which can raise them by several eV.", "Mo-rich, with Fe from bcc Fe and H from H₂ gas": {"HSE06": 3.85, "r²SCAN+rVV10": 3.49, "rev-vdW-DF2": 3.08}, "S-rich, with Fe from bcc Fe and H from H₂ gas": {"HSE06": 0.93, "r²SCAN+rVV10": 0.72, "rev-vdW-DF2": 0.41}}, "energy_to_part_it_into_its_two_neutral_defects_eV": {"HSE06": 1.48, "r²SCAN+rVV10": 1.62, "rev-vdW-DF2": 1.55}, "charge_with_the_Fermi_level_at_mid_gap": {"HSE06": "0", "screened hybrid": "0", "r²SCAN+rVV10": "0", "rev-vdW-DF2": "0"}, "charges_stable_within_the_gap": {"HSE06": [1, 0, -1], "screened hybrid": [1, 0, -1]}, "charge_transition_levels": [{"transition": "(+2/+1)", "caution": "Some of these results are doubtful; see the notes after them.", "from_the_vacuum_eV": {"r²SCAN+rVV10": -6.9, "rev-vdW-DF2": -7.17}, "above_the_valence_band_eV": {"HSE06": -0.41, "screened hybrid": -0.1, "r²SCAN+rVV10": -0.74, "rev-vdW-DF2": -1.01}, "below_the_conduction_band_eV": {"HSE06": 2.63, "screened hybrid": 2.85, "r²SCAN+rVV10": 2.5, "rev-vdW-DF2": 2.74}, "notes_on_the_results": {"caution": ["At the charge +1, r²SCAN+rVV10 has another shape or spin than HSE06, and rev-vdW-DF2 starts from that."]}}, {"transition": "(+1/0)", "caution": "Some of these results are doubtful; see the notes after them.", "from_the_vacuum_eV": {"r²SCAN+rVV10": -5.78, "rev-vdW-DF2": -5.65}, "above_the_valence_band_eV": {"HSE06": 0.4, "screened hybrid": 0.74, "r²SCAN+rVV10": 0.38, "rev-vdW-DF2": 0.51}, "below_the_conduction_band_eV": {"HSE06": 1.82, "screened hybrid": 2.01, "r²SCAN+rVV10": 1.39, "rev-vdW-DF2": 1.21}, "notes_on_the_results": {"caution": ["At the charge +1, r²SCAN+rVV10 has another shape or spin than HSE06, and rev-vdW-DF2 starts from that."]}}, {"transition": "(0/-1)", "from_the_vacuum_eV": {"r²SCAN+rVV10": -4.86, "rev-vdW-DF2": -4.73}, "above_the_valence_band_eV": {"HSE06": 1.49, "screened hybrid": 1.79, "r²SCAN+rVV10": 1.3, "rev-vdW-DF2": 1.43}, "below_the_conduction_band_eV": {"HSE06": 0.73, "screened hybrid": 0.96, "r²SCAN+rVV10": 0.47, "rev-vdW-DF2": 0.3}}, {"transition": "(-1/-2)", "caution": "Some of these results are doubtful; see the notes after them.", "from_the_vacuum_eV": {"r²SCAN+rVV10": -3.57, "rev-vdW-DF2": -3.05}, "above_the_valence_band_eV": {"HSE06": 2.48, "screened hybrid": 3.04, "r²SCAN+rVV10": 2.59, "rev-vdW-DF2": 3.11}, "below_the_conduction_band_eV": {"HSE06": -0.26, "screened hybrid": -0.29, "r²SCAN+rVV10": -0.82, "rev-vdW-DF2": -1.39}, "notes_on_the_results": {"caution": ["At the charge -2, r²SCAN+rVV10 has another shape or spin than HSE06, and rev-vdW-DF2 starts from that."]}}], "agreement_of_the_methods": "HSE06, r²SCAN+rVV10 and rev-vdW-DF2 agree on the sign of the formation energy from the elements, and span 0.77 eV, or 20% of the largest. HSE06, screened hybrid, r²SCAN+rVV10 and rev-vdW-DF2 agree on its charge at mid-gap. From the vacuum, the 4 functionals' (+2/+1) levels span 0.41 eV, or 18% of HSE06's gap. From the vacuum, the 4 functionals' (+1/0) levels span 0.32 eV, or 14% of HSE06's gap. From the vacuum, the 4 functionals' (0/-1) levels span 0.16 eV, or 7% of HSE06's gap. From the vacuum, the 4 functionals' (-1/-2) levels span 0.84 eV, or 38% of HSE06's gap.", "states": [{"charge": 2, "method": "HSE06", "structure": "One Fe lies 0.12 Å along the normal and 0.25 Å sideways from a site of Mo, with 5 S at 2.27 (×2), 2.29 (×2) and 2.34 Å and 4 Mo at 2.98 (×2) and 3.16 (×2) Å. From it, that site's other neighbours are 1 S at 2.89 Å. One H lies 1.20 Å beyond the sheet's outer plane of atoms, leaning from its nearest atom, with 1 S at 1.35 Å. The Fe and the H are 4.23 Å apart.", "largest_moments_μB": ["Fe 2.71", "Mo -0.26", "Mo -0.26", "Mo -0.24", "Mo -0.24", "Mo -0.17", "Mo -0.17"], "Bader_charges_e": ["Fe +0.93", "H +0.07"], "one_electron_levels_in_the_gap_eV": {"HSE06": ["0.91: up, empty, 59% on Mo, 36% on S, 5% on Fe", "1.07: up, empty, 51% on Mo, 41% on S, 8% on Fe", "1.16 (×2): up, empty, 50% on S, 36% on Mo, 14% on Fe", "1.38: down, empty, 41% on Mo, 36% on Fe, 22% on S", "1.69: down, empty, 41% on Mo, 35% on Fe, 24% on S", "1.82: down, empty, 46% on Fe, 26% on S, 24% on Mo", "2.08: down, empty, 63% on Mo, 21% on S, 16% on Fe", "2.15: down, empty, 38% on Fe, 37% on Mo, 26% on S"]}, "charge_correction_eV": 3.07, "nearest_atoms": ["Fe 1.33 0.77 -0.09", "H -1.33 -0.77 2.82", "S -0.59 -0.34 1.78", "S -0.41 -0.24 -1.29", "S 1.14 2.48 -1.56", "S 2.72 -0.25 -1.56", "S 1.15 2.43 1.48", "S 2.68 -0.22 1.48", "S -2.09 -3.06 1.62", "S -3.70 -0.28 1.62", "Mo 4.31 0.64 -0.03", "Mo 2.70 3.41 -0.03", "Mo -2.11 0.63 0.12", "Mo -0.50 -2.14 0.12", "Mo -0.46 3.37 0.01", "Mo 2.69 -2.08 0.01", "S -2.05 2.49 1.60", "S 1.13 -3.02 1.60"], "next_states_found": [{"higher_by_eV": {"HSE06": 0.22}, "structure": "One Fe lies 0.14 Å along the normal and 0.24 Å sideways from a site of Mo, with 5 S at 2.27 (×2), 2.30 (×2) and 2.32 Å and 6 Mo at 2.99 (×2), 3.16 (×2) and 3.42 (×2) Å. From it, that site's other neighbours are 1 S at 3.21 Å. One H lies 1.96 Å along the normal and 0.87 Å sideways from a site of Mo, with 1 S at 1.35 Å. The Fe and the H are 2.39 Å apart. Its moments are opposed (a broken-symmetry state), so this isn't a true gap between multiplets."}, {"higher_by_eV": {"HSE06": 0.32}, "structure": "One Fe lies 0.14 Å along the normal and 0.37 Å sideways from a site of Mo, with 5 S at 2.24, 2.26, 2.29, 2.31 and 2.36 Å and 4 Mo at 2.86, 2.98, 3.03 and 3.36 Å. From it, that site's other neighbours are 1 S at 2.97 Å. One H lies 1.21 Å beyond the sheet's outer plane of atoms, leaning from its nearest atom, with 1 S at 1.35 Å. The Fe and the H are 4.30 Å apart."}]}, {"charge": 1, "method": "HSE06", "structure": "One Fe lies 0.12 Å along the normal and 0.32 Å sideways from a site of Mo, with 5 S at 2.26 (×3), 2.29 and 2.35 Å and 4 Mo at 2.92, 2.94, 3.13 and 3.23 Å. From it, that site's other neighbours are 1 S at 2.92 Å. One H lies 1.18 Å beyond the sheet's outer plane of atoms, leaning from its nearest atom, with 1 S at 1.35 Å. The Fe and the H are 4.26 Å apart.", "largest_moments_μB": ["Fe 2.56", "Mo 0.36", "Mo -0.28", "Mo -0.24", "Mo -0.23", "Mo 0.15", "Mo -0.15"], "Bader_charges_e": ["Fe +0.92", "H +0.05"], "one_electron_levels_in_the_gap_eV": {"HSE06": ["0.28: up, filled, 60% on Mo, 36% on S", "1.23: up, empty, 58% on Mo, 37% on S, 6% on Fe", "1.34: up, empty, 54% on Mo, 37% on S, 10% on Fe", "1.60: up, empty, 64% on S, 28% on Fe, 7% on Mo", "1.49: down, empty, 50% on Mo, 26% on S, 24% on Fe", "1.90: down, empty, 55% on Mo, 25% on S, 20% on Fe", "2.17: down, empty, 37% on Mo, 35% on Fe, 25% on S"]}, "charge_correction_eV": 0.79, "nearest_atoms": ["Fe 1.36 0.76 -0.10", "H -1.36 -0.76 2.80", "S -0.63 -0.31 1.76", "S -0.44 -0.20 -1.26", "S 1.08 2.47 -1.55", "S 2.71 -0.28 -1.59", "S 2.66 -0.23 1.47", "S 1.08 2.41 1.47", "S -2.13 -3.04 1.62", "S -3.75 -0.28 1.63", "Mo 4.28 0.62 -0.04", "Mo 2.64 3.41 -0.03", "Mo -0.55 -2.12 0.11", "Mo 2.65 -2.09 0.00", "Mo -2.17 0.66 0.13", "Mo -0.54 3.37 0.02", "S 1.09 -3.00 1.59", "S -2.11 2.51 1.61", "S 4.23 2.47 -1.58", "S 4.22 2.46 1.51"], "next_states_found": [{"higher_by_eV": {"HSE06": 0.21}, "structure": "One Fe lies 0.15 Å along the normal and 0.32 Å sideways from a site of Mo, with 5 S at 2.25 (×2), 2.28, 2.31 and 2.33 Å and 4 Mo at 2.92, 2.95, 3.12 and 3.25 Å. From it, that site's other neighbours are 1 S at 3.25 Å. One H lies 1.88 Å along the normal and 0.84 Å sideways from a site of Mo, with 1 S at 1.35 Å. The Fe and the H are 2.37 Å apart."}, {"higher_by_eV": {"HSE06": 0.34}, "structure": "One Fe lies 0.20 Å along the normal and 0.18 Å sideways from a site of Mo, with 5 S at 2.21 (×3) and 2.27 (×2) Å and 6 Mo at 2.99 (×2), 3.13 (×2) and 3.33 (×2) Å. From it, that site's other neighbours are 1 S at 2.99 Å. One H lies 1.14 Å beyond the sheet's outer plane of atoms, leaning from its nearest atom, with 1 S at 1.35 Å. The Fe and the H are 4.35 Å apart."}]}, {"charge": 0, "method": "HSE06", "structure": "One Fe lies 0.20 Å along the normal and 0.35 Å sideways from a site of Mo, with 5 S at 2.23 (×2), 2.27 (×2) and 2.31 Å and 4 Mo at 2.89, 2.93, 3.13 and 3.28 Å. From it, that site's other neighbours are 1 S at 3.02 Å. One H lies 1.12 Å beyond the sheet's outer plane of atoms, leaning from its nearest atom, with 1 S at 1.35 Å. The Fe and the H are 4.37 Å apart.", "largest_moments_μB": ["Fe 2.17", "Mo -0.29", "Mo -0.27", "Mo -0.23", "Mo -0.20", "Mo 0.12", "S -0.07"], "Bader_charges_e": ["Fe +0.89", "H +0.01"], "one_electron_levels_in_the_gap_eV": {"HSE06": ["0.60: up, filled, 60% on Mo, 36% on S, 5% on Fe", "1.45: up, empty, 60% on Mo, 34% on S, 6% on Fe", "1.71: up, empty, 48% on Mo, 39% on S, 13% on Fe", "0.07: down, filled, 61% on Mo, 32% on S, 6% on Fe", "0.34: down, filled, 58% on Mo, 32% on S, 9% on Fe"]}, "nearest_atoms": ["Fe 1.43 0.77 -0.19", "H -1.43 -0.77 2.74", "S -0.59 -0.27 1.80", "S -0.38 -0.17 -1.28", "S 1.11 2.36 1.42", "S 1.08 2.48 -1.57", "S 2.77 -0.29 -1.62", "S 2.67 -0.21 1.44", "S -3.70 -0.24 1.62", "S -2.09 -3.01 1.61", "Mo 4.31 0.63 -0.07", "Mo 2.66 3.42 -0.06", "Mo -0.51 -2.07 0.11", "Mo -2.12 0.71 0.13", "Mo 2.70 -2.08 -0.01", "Mo -0.54 3.39 0.01", "S -2.09 2.54 1.62", "S 1.13 -2.97 1.59", "S 4.26 2.49 -1.60", "S 4.24 2.47 1.48"], "next_states_found": [{"higher_by_eV": {"HSE06": 0.13}, "structure": "One Fe lies 0.12 Å along the normal and 0.34 Å sideways from a site of Mo, with 5 S at 2.26 (×4) and 2.35 Å and 4 Mo at 2.91 (×2) and 3.21 (×2) Å. From it, that site's other neighbours are 1 S at 2.88 Å. One H lies 1.15 Å beyond the sheet's outer plane of atoms, leaning from its nearest atom, with 1 S at 1.35 Å. The Fe and the H are 4.22 Å apart."}, {"higher_by_eV": {"HSE06": 0.15}, "structure": "One Fe lies 0.14 Å along the normal and 0.19 Å sideways from a site of Mo, with 5 S at 2.30, 2.35, 2.37, 2.40 and 2.43 Å and 6 Mo at 3.02, 3.04, 3.15, 3.25, 3.32 and 3.40 Å. From it, that site's other neighbours are 1 S at 3.05 Å. One H lies 1.86 Å along the normal and 0.76 Å sideways from a site of Mo, with 1 S at 1.36 Å. The Fe and the H are 2.23 Å apart."}]}, {"charge": -1, "method": "HSE06", "structure": "One Fe lies 0.20 Å along the normal and 0.39 Å sideways from a site of Mo, with 5 S at 2.22 (×2), 2.27 (×2) and 2.31 Å and 4 Mo at 2.88 (×2) and 3.24 (×2) Å. From it, that site's other neighbours are 1 S at 3.01 Å. One H lies 1.09 Å beyond the sheet's outer plane of atoms, leaning from its nearest atom, with 1 S at 1.35 Å. The Fe and the H are 4.36 Å apart.", "largest_moments_μB": ["Fe 2.19", "Mo -0.19", "Mo -0.19", "Mo 0.11", "Mo 0.11"], "Bader_charges_e": ["Fe +0.92", "H -0.01"], "one_electron_levels_in_the_gap_eV": {"HSE06": ["0.68: up, filled, 59% on Mo, 36% on S", "0.88: up, filled, 57% on Mo, 36% on S, 6% on Fe", "1.88: up, empty, 48% on Mo, 39% on S, 14% on Fe", "0.44: down, filled, 63% on Mo, 30% on S, 7% on Fe", "0.51: down, filled, 53% on Mo, 34% on S, 12% on Fe"]}, "charge_correction_eV": 0.74, "nearest_atoms": ["Fe 1.41 0.81 -0.20", "H -1.41 -0.81 2.71", "S -0.56 -0.32 1.77", "S -0.36 -0.21 -1.28", "S 1.06 2.50 -1.60", "S 2.70 -0.33 -1.60", "S 1.09 2.37 1.42", "S 2.60 -0.24 1.42", "S -3.70 -0.29 1.62", "S -2.10 -3.06 1.62", "Mo 4.27 0.58 -0.07", "Mo 2.64 3.41 -0.07", "Mo -2.12 0.65 0.12", "Mo -0.50 -2.16 0.12", "Mo 2.64 -2.17 0.00", "Mo -0.56 3.37 0.00", "S 4.22 2.44 -1.60", "S -2.09 2.49 1.60", "S 1.11 -3.05 1.60", "S 4.20 2.43 1.47"], "next_states_found": [{"higher_by_eV": {"HSE06": 0.07}, "structure": "One Fe lies 0.15 Å along the normal and 0.21 Å sideways from a site of Mo, with 5 S at 2.32, 2.35 (×2) and 2.42 (×2) Å and 6 Mo at 3.02 (×2), 3.22 (×2) and 3.38 (×2) Å. From it, that site's other neighbours are 1 S at 3.00 Å. One H lies 1.83 Å along the normal and 0.70 Å sideways from a site of Mo, with 1 S at 1.36 Å. The Fe and the H are 2.20 Å apart."}, {"higher_by_eV": {"HSE06": 0.17}, "structure": "One Fe lies 0.09 Å along the normal and 0.27 Å sideways from a site of Mo, with 6 S at 2.27 (×4), 2.41 and 2.79 Å and 4 Mo at 2.98 (×2) and 3.19 (×2) Å. One H lies 1.13 Å beyond the sheet's outer plane of atoms, leaning from its nearest atom, with 1 S at 1.35 Å. The Fe and the H are 4.13 Å apart."}]}, {"charge": -2, "method": "HSE06", "structure": "One Fe lies 0.15 Å along the normal and 0.15 Å sideways from a site of Mo, with 5 S at 2.34, 2.36 (×2) and 2.42 (×2) Å and 6 Mo at 3.07 (×2), 3.20 (×2) and 3.36 (×2) Å. From it, that site's other neighbours are 1 S at 2.96 Å. One H lies 1.81 Å along the normal and 0.70 Å sideways from a site of Mo, with 1 S at 1.37 Å. The Fe and the H are 2.15 Å apart.", "largest_moments_μB": ["Fe 3.68", "S 0.15", "S 0.15", "Mo 0.14", "Mo 0.14", "S 0.13", "S 0.13"], "Bader_charges_e": ["Fe +1.20", "H +0.05"], "one_electron_levels_in_the_gap_eV": {"HSE06": ["0.59: up, filled, 79% on S, 14% on Fe, 6% on Mo", "0.86: up, filled, 57% on Mo, 38% on S", "0.92: up, filled, 55% on Mo, 38% on S, 5% on Fe", "1.05: up, filled, 54% on Mo, 39% on S, 6% on Fe", "0.28: down, filled, 62% on Mo, 26% on S, 12% on Fe", "0.58 (×2): down, filled, 52% on Mo, 32% on S, 15% on Fe"]}, "charge_correction_eV": 3.08, "nearest_atoms": ["Fe -0.37 0.21 -0.13", "H 0.37 -0.21 1.84", "S 1.56 -0.90 1.81", "S 1.34 -0.77 -1.40", "S -0.25 1.99 1.51", "S -1.85 -0.78 1.51", "S -0.23 2.05 -1.61", "S -1.89 -0.83 -1.61", "Mo -1.83 2.92 -0.04", "Mo -3.44 0.13 -0.04", "Mo 2.98 0.15 0.09", "Mo 1.36 -2.65 0.09", "Mo 1.37 2.90 0.00", "Mo -1.83 -2.64 0.00", "S 2.91 1.99 1.58", "S -0.27 -3.52 1.58"], "next_states_found": [{"higher_by_eV": {"HSE06": 0.16}, "structure": "One Fe lies 0.19 Å along the normal and 0.34 Å sideways from a site of Mo, with 5 S at 2.24 (×2), 2.27 (×2) and 2.40 Å and 4 Mo at 2.94 (×2) and 3.23 (×2) Å. From it, that site's other neighbours are 1 S at 2.97 Å. One H lies 1.07 Å beyond the sheet's outer plane of atoms, leaning from its nearest atom, with 1 S at 1.35 Å. The Fe and the H are 4.32 Å apart."}, {"higher_by_eV": {"HSE06": 0.49}, "structure": "One Fe lies 0.29 Å along the normal and 0.33 Å sideways from a site of Mo, with 5 S at 2.31 (×3) and 2.45 (×2) Å and 4 Mo at 2.93 (×2) and 3.26 (×2) Å. From it, that site's other neighbours are 1 S at 3.24 Å. One H lies 1.70 Å along the normal and 0.74 Å sideways from a site of Mo, with 1 S at 1.36 Å. The Fe and the H are 2.28 Å apart."}]}], "lowest_neutral_shapes_of_the_search": [{"method": "r²SCAN+rVV10, roughly, in the small cell", "above_the_lowest_eV": 0.0, "structure": "One Fe lies 0.22 Å along the normal and 0.33 Å sideways from a site of Mo, with 5 S at 2.21, 2.23, 2.25 (×2) and 2.30 Å and 5 Mo at 2.90, 2.95, 3.11, 3.30 and 3.43 Å. From it, that site's other neighbours are 1 S at 3.04 Å. One H lies 1.12 Å beyond the sheet's outer plane of atoms, leaning from its nearest atom, with 1 S at 1.36 Å. The Fe and the H are 4.40 Å apart."}, {"method": "r²SCAN+rVV10, roughly, in the small cell", "above_the_lowest_eV": 0.19, "structure": "One Fe lies 0.23 Å along the normal and 0.36 Å sideways from a site of Mo, with 5 S at 2.21 (×2), 2.26 (×2) and 2.30 Å and 4 Mo at 2.88, 2.95, 3.11 and 3.31 Å. From it, that site's other neighbours are 1 S at 3.36 Å. One H lies 1.85 Å along the normal and 0.86 Å sideways from a site of Mo, with 1 S at 1.35 Å. The Fe and the H are 2.44 Å apart."}, {"method": "r²SCAN+rVV10, roughly, in the small cell", "above_the_lowest_eV": 0.36, "structure": "One Fe lies 0.13 Å along the normal and 0.22 Å sideways from a site of Mo, with 6 S at 2.29, 2.35 (×2), 2.38, 2.42 and 2.80 Å and 5 Mo at 2.99, 3.04, 3.14, 3.28 and 3.36 Å. One H lies 1.14 Å beyond the sheet's outer plane of atoms, leaning from its nearest atom, with 1 S at 1.36 Å. The Fe and the H are 4.15 Å apart."}, {"method": "r²SCAN+rVV10, roughly, in the small cell", "above_the_lowest_eV": 0.43, "structure": "One Fe lies 0.17 Å along the normal and 0.20 Å sideways from a site of Mo, with 5 S at 2.27, 2.33, 2.35, 2.39 and 2.46 Å and 5 Mo at 3.01, 3.06, 3.12, 3.28 and 3.32 Å. From it, that site's other neighbours are 1 S at 3.09 Å. One H lies 1.81 Å along the normal and 0.78 Å sideways from a site of Mo, with 1 S at 1.36 Å. The Fe and the H are 2.21 Å apart."}], "run_times": ["r²SCAN+rVV10 single point in our DFT code (48 atoms): 16 s on 4 vCPUs (AMD EPYC).", "r²SCAN+rVV10 rough relaxations of the search, up to eight in turn, in our DFT code, 23 runs (49 atoms): 70 to 3,413 s each on 4 vCPUs (AMD EPYC, Intel Xeon).", "relaxations with a learned potential, and not DFT (49 atoms): 11 s on one shared H100.", "relaxations with the learned potential PET-MAD, and not DFT (49 atoms): 134 s on 16 vCPUs (AMD EPYC).", "r²SCAN+rVV10 single point in our DFT code, 7 runs (108 to 109 atoms): 28 to 314 s each on 16 vCPUs (AMD EPYC, Intel Xeon).", "r²SCAN+rVV10 relaxation in our DFT code, 25 runs (109 atoms): 58 to 346 s each on 16 vCPUs (AMD EPYC, AMD EPYC 9755, AMD EPYC 9R45, Intel Xeon, Intel Xeon 6975P-C, Intel Xeon Platinum 8259CL).", "HSE06 single point in our DFT code (108 atoms): 13 s on one H200.", "HSE06 relaxation in our DFT code, 13 runs (109 atoms): 15 to 48 s each on one H100.", "HSE06 relaxation in our DFT code, 15 runs (109 atoms): 139 to 3,028 s each on 16 vCPUs (AMD EPYC, AMD EPYC 9R45, Intel Xeon).", "HSE06 search for a lower electronic state in our DFT code, 7 runs (109 atoms): 49 to 79 s each on one H100.", "r²SCAN+rVV10 search for a lower electronic state in our DFT code, 6 runs (109 atoms): 274 to 842 s each on 16 vCPUs (AMD EPYC, Intel Xeon).", "screened hybrid single point in our DFT code (108 atoms): 24 s on one H200.", "screened hybrid single point with a search for a lower electronic state in our DFT code, 5 runs (109 atoms): 110 to 126 s each on one H100.", "rev-vdW-DF2 single point in our DFT code (108 atoms): 30 s on 16 vCPUs (AMD EPYC).", "rev-vdW-DF2 relaxation with a search for a lower electronic state in our DFT code, 5 runs (109 atoms): 191 to 595 s each on 16 vCPUs (AMD EPYC, Intel Xeon).", "r²SCAN+rVV10 spin–orbit single point in our DFT code (108 atoms): 11 s on one H200.", "r²SCAN+rVV10 spin–orbit single point with a search for a lower electronic state in our DFT code, 5 runs (109 atoms): 34 to 61 s each on one H100."]}